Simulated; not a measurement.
{"formula": "InTiF5", "space_group": "Immm", "property": "spin–orbit splittings at the band edges", "method": {"name": "r²SCAN with spin–orbit coupling", "program": "dft", "known_error": "In our tests on 11 semiconductors with no atom heavier than tellurium, r²SCAN's split-off energies were typically 5% under the measured ones (in Carrier and Wei, arXiv:cond-mat/0403409), while its gaps are usually too narrow, and its spin splittings have had only one test against measurement (Sakano et al., arXiv:1205.3005)."}, "notes": ["The bands, and so the gap, were made self-consistent with spin–orbit coupling, with no atom moved.", "The crystal has an inversion, which with time reversal keeps every level twofold, so no band's spins are split.", "Coordinates of k are in the reciprocal axes of the conventional cell.", "The remaining notes are on the crystal's structure and ground state.", "In our tests on five chlorides and bromides, the gap in r²SCAN with a U was up to 1.5 eV too narrow. We have tested no fluoride, whose gap may be several eV too narrow."], "values": {"r²SCAN_gap_without_the_coupling_eV": 1.54, "r²SCAN_gap_with_the_coupling_eV": 1.54, "valence_top_at": "zone-boundary point k = (0.5, 0, 0.5)", "conduction_bottom_at": "zone-boundary point k = (0, 0.5, 0.5)", "valence_spin_splitting_meV": 0, "valence_spin_splitting_coefficient_α_eV_Å": 0, "conduction_spin_splitting_meV": 0, "conduction_spin_splitting_coefficient_α_eV_Å": 0}, "structure": {"cell": {"a": 3.913, "b": 7.67, "c": 8.95}, "sites": [["In", "2a", 0, 0, 0], ["Ti", "2c", 0.5, 0.5, 0], ["F", "2d", 0.5, 0, 0.5], ["F", "4h", 0, 0.2421, 0.5], ["F", "4i", 0, 0, 0.2949]], "relaxed_in": "r²SCAN+U (U = 1.4 eV on Ti)", "starting_structure": "a calculated one from the Alexandria database"}, "ground_state": {"method": "r²SCAN+U", "program": "dft", "energy_above_hull_meV_per_atom": 85, "magnetic_order": "none"}, "notes_on_the_results": {"notes": ["Without the coupling, neither edge is a threefold level that lies clear of the other bands, so no split-off energy is given.", "The remaining notes are on the crystal's structure and ground state.", "The crystal's relaxation began in space group Imm2 with 7 atoms in the primitive cell, and ended within 0.03 Å of the higher symmetry of space group Immm."]}, "run_times": {"this_property": ["r²SCAN single point, 2 runs (7 atoms): 6 s (81 k-points) and 11 s (320 k-points) on 4 vCPUs (AMD EPYC).", "r²SCAN single point with band energies, 3 runs (7 atoms, 81 k-points): from 9 s (bands at 34 k-points) to 14 s (bands at 102 k-points) on 4 vCPUs (AMD EPYC), summing to 33 s.", "r²SCAN+SOC single point with band energies (7 atoms, 81 k-points, with a search for the band edges over many further k-points): 6 s on 16 vCPUs (AMD EPYC).", "Together these used 4.9 vCPU-minutes."]}}